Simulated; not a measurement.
{"formula": "Ni5SnTe2", "space_group": "I4/mmm", "property": "relaxed structure and formation energy", "method": {"name": "r²SCAN+rVV10", "program": "dft", "known_error": "On layered crystals in our tests, it missed measured formation enthalpies by 0.08 eV per atom and volumes by 1.9% on average. Its competing phases and elements may have used one too. Put on one zero, their energies agreed within 0.13 meV per atom in nine of ten, but about one magnetic run in fifty ended in another state."}, "notes": ["A learned potential took the relaxation's first steps, and DFT finished it. No distortion of lower symmetry was looked for, except any that an order of spins or orbitals brings, so the crystal may be unstable against one.", "The values with spin–orbit coupling rest on a further run, with no atom moved and the spins started along c. All the others leave it out.", "The hull is built from a list of measured and predicted phases of these elements, in the same method. Most of those were relaxed by a learned potential and then loosely by DFT, which in a few left the potential's cell as it was.", "In our tests the cohesive energies of 22 transition metals missed by 0.4 eV per atom on average, and a compound carries its elements' errors in proportion.", "The states at the Fermi level are averaged over about 0.1 eV.", "A label such as Ni1 counts that element's sites, in the structure's order.", "The formation energy is relative to ferromagnetic fcc Ni, grey Sn and trigonal Te.", "Our list of phases has no other structure of this formula, so none was compared."], "caution": "Some of these results are doubtful; see the notes after them.", "values": {"formation_energy_eV_per_atom": -0.213, "energy_above_hull_meV_per_atom": 0, "cohesive_energy_eV_per_atom": 4.34, "band_gap_eV": 0.0, "states_at_fermi_level_per_eV_per_atom": 0.47, "unenhanced_sommerfeld_coefficient_mJ_per_K2_per_mol_of_atoms": 1.1, "density_g_per_cm3": 8.24, "volume_Å3_per_atom": 16.81, "magnetic_order": "antiferromagnetic", "kind_of_order_is_decided_in_this_method": false, "net_moment_μB_per_formula_unit": 0.0, "formation_energy_with_spin_orbit_eV_per_atom": -0.208, "band_gap_with_spin_orbit_eV": 0.0, "states_at_fermi_level_with_spin_orbit_per_eV_per_atom": 0.48, "dimensions_of_bonding": 2, "is_polar": false, "nearest_neighbours_Å": {"Ni–Te": 2.48, "Ni–Ni": 2.59, "Ni–Sn": 2.59}, "neighbours": {"Ni1": "8 Ni at 2.59 Å and 4 Sn at 2.63 Å [cuboctahedron]", "Ni2": "2 Te at 2.48 Å, 6 Ni (2 at 2.59 and 4 at 2.63 Å) and 2 Sn at 2.59 Å", "Sn": "12 Ni (8 at 2.59 and 4 at 2.63 Å) [cuboctahedron]", "Te": "4 Ni at 2.48 Å"}, "shortest_distances_of_other_pairs_Å": {"Sn–Sn": 3.72}, "lowest_mixture_of_other_formulas": [{"formula": "Ni3Te2", "space_group": "R32", "share_of_atoms": 0.625, "formation_energy_eV_per_atom": -0.168, "structure_is_by_analogy": true}, {"formula": "Ni3Sn2", "space_group": "Pnma", "share_of_atoms": 0.208, "formation_energy_eV_per_atom": -0.247, "structure_is_from": "the Materials Project"}, {"formula": "Ni3Sn", "space_group": "Pm-3m", "share_of_atoms": 0.167, "formation_energy_eV_per_atom": -0.156, "structure_is_from": "the Materials Project"}], "energy_above_that_mixture_meV_per_atom": -31}, "structure": {"cell": {"a": 3.725, "c": 19.387}, "sites": [["Ni", "2a", 0, 0, 0], ["Ni", "8g", 0, 0.5, 0.0928], ["Sn", "2b", 0, 0, 0.5], ["Te", "4e", 0, 0, 0.1773]], "relaxed_in": "r²SCAN+rVV10", "before_relaxation": {"source": "a calculated one from the Alexandria database", "space_group": "I4/mmm", "cell": {"a": 3.782, "c": 19.725}, "sites": [["Ni", "2a", 0, 0, 0], ["Ni", "8g", 0, 0.5, 0.0925], ["Sn", "2b", 0, 0, 0.5], ["Te", "4e", 0, 0, 0.1759]]}}, "notes_on_the_results": {"notes": ["The strongest bonds, judged by their lengths, form layers, and the shortest contact between those is Te–Te at 3.86 Å.", "The Ni₃Te₂ in the mixture lies 9 meV per atom below a measured form, which is in space group P2_1/m (COD 1533591).", "The relaxed crystal is itself among the listed phases, one from Alexandria.", "The magnetic order is undecided, since the lowest states are too close to rank with confidence. Only some starts reach its moments, and DFT often gives such a metal moments that the real one lacks, so this one's may not be real."]}, "run_times": {"relaxation_and_ground_state": ["The learned potential PET-OMat, first guess at the structure, which DFT may not use (8 atoms): 12 s on 4 vCPUs (AMD EPYC).", "r²SCAN+rVV10 single point, 10 runs (8 atoms): from 10 s (324 k-points, light settings) to 40 s (324 k-points, spin-polarised, light settings) on 4 vCPUs (AMD EPYC), summing to 3.7 min.", "r²SCAN+rVV10 single point, 8 runs (16 atoms, spin-polarised, light settings): from 14 s (162 k-points) to 30 s (200 k-points) on 16 vCPUs (AMD EPYC), summing to 2.7 min.", "r²SCAN+rVV10 relaxation, 6 runs (8 atoms): from 9 s (675 k-points, 5 steps) to 34 s (675 k-points, spin-polarised, 5 steps) on 16 vCPUs (AMD EPYC), summing to 2.5 min.", "r²SCAN+rVV10 single point with band energies (8 atoms, 675 k-points, bands at 157 k-points, spin-polarised): 33 s on 16 vCPUs (AMD EPYC).", "r²SCAN+rVV10 single point with density of states (8 atoms, 144 k-points, 1,152-point k-mesh for the density of states, spin-polarised): 19 s on 16 vCPUs (AMD EPYC).", "r²SCAN+rVV10+SOC single point with density of states (8 atoms, 144 k-points, 1,152-point k-mesh for the density of states): 2.3 min on 16 vCPUs (AMD EPYC).", "Together these used 2.5 vCPU-hours."]}}